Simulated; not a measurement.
{"formula": "Sr3Ga2O6", "space_group": "I4/mmm", "property": "point defect", "of": {"defect": "interstitial H"}, "method": {"name": "HSE06 supercell at one k-point, with the atoms held where r²SCAN left them after a search in PBEsol, and corrected for its size", "program": "VASP 6.6.1, with our DFT code for the band gap and the permittivities, and pydefect 0.10.1 for the correction", "known_error": "Hydrogen's levels were 0.09 eV from measured ones on average in eight semiconductors."}, "notes": ["Charges from +1 to −1 were calculated, in a supercell of 99 atoms whose images lie 11.6 Å apart. There, at one mean-value k-point, away from Γ, VASP relaxed eleven defect structures with PBEsol, and then, with r²SCAN, the best at each charge that the defect held. A relaxation stops, often at its first step in the second functional, once it is predicted to gain under 4 meV more in the first or 8 meV in the second, and that gain is counted. One that runs out of steps may have up to 50 meV left. The size correction (after Kumagai and Oba) uses a static permittivity of 11.2 to 17.3 by axis.", "Only its likeliest places were calculated, so a lower one may have been missed. Only the nearest neighbours are listed, so longer bonds may be left out.", "The remaining notes are on the crystal's structure and ground state.", "The gap in r²SCAN is typically 20 to 30% too narrow, by our tests."], "caution": "Some of these results are doubtful; see the notes after them.", "values": {"host_band_gap_eV": 2.85, "stable_charges": [1, -1], "transition_levels": [{"charges": "+1/-1", "above_valence_band_eV": 2.09, "below_conduction_band_eV": 0.76}]}, "structure": {"cell": {"a": 3.851, "c": 20.169}, "sites": [["Sr", "2a", 0, 0, 0], ["Sr", "4e", 0, 0, 0.1816], ["Ga", "4e", 0, 0, 0.3962], ["O", "4e", 0, 0, 0.3037], ["O", "8g", 0, 0.5, 0.0845]], "relaxed_in": "r²SCAN", "starting_structure": "a calculated one from the Open Quantum Materials Database"}, "ground_state": {"method": "r²SCAN", "program": "our DFT code", "energy_above_hull_meV_per_atom": 16, "magnetic_order": "none"}, "notes_on_the_results": {"notes": ["VASP then ran HSE06 on two of the defect's structures and on the perfect cell, with the atoms held. Those are the states that were stable in r²SCAN or might become so, and the hybrid hasn't tested any other charge. The valence-band top is the perfect cell's highest level, moved by r²SCAN's step from its k-point to the true top, and the gap of 2.8 eV is HSE06's by our DFT code.", "As the Fermi level rises through the gap, the defect's charge goes from +1 to −1. (+1/−1) lies 2.09 eV above the valence-band top and 0.76 eV below the conduction-band bottom. It takes more than one electron at once (negative U), and there the charge 0 lies 0.74 eV higher by a hydrogen-like estimate.", "Counting from the valence-band top, the study from r²SCAN's energies, in the same gap, has (+1/−1) at 1.98 eV.", "At a charge of +1, it has 1 O at 0.97 Å. At a charge of −1, it has 2 Ga at 1.93 Å and 4 Sr at 2.68 Å.", "HSE06 often makes so wide a gap too narrow, by a few tenths of an eV or, in the widest, by over 2 eV, so levels may lie further from one edge or both than is given, and one just inside the true gap may be missed."]}, "run_times": {"this_property": ["Our DFT code, r²SCAN single point (11 atoms, 72 k-points): 7 s on 4 vCPUs (AMD EPYC).", "Our DFT code, HSE06 single point with band energies (11 atoms, 72 k-points, bands at 1 k-point): 27 s on 16 vCPUs (AMD EPYC).", "Our DFT code, r²SCAN single point with band energies (11 atoms, 144 k-points, bands at 4 k-points): 6 s on 4 vCPUs (AMD EPYC).", "Our DFT code, r²SCAN DFPT Γ-point phonons, permittivity and Born charges with their ground state (11 atoms, 100 k-points, further k-points of its own for the field's response): 22 s on 16 vCPUs (AMD EPYC).", "pydefect, finite-size charge corrections, 13 runs: 2 to 3 s each on 4 vCPUs, summing to 30 s.", "Its runs, timed or not, include those on the perfect crystal, and the semilocal search for the defect's structures."]}}